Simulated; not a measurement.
{"formula": "SrMg2S3", "space_group": "P-3m1", "property": "point defect", "of": {"defect": "Cl on S's site", "site": ["S", "1b", 0, 0, 0.5]}, "method": {"name": "HSE06 supercell at one k-point, with the atoms held where r²SCAN left them after a search in PBEsol, and corrected for its size", "program": "VASP 6.6.1, with our DFT code for the band gap and the permittivities, and pydefect 0.10.1 for the correction"}, "notes": ["Only the nearest neighbours are listed, so longer bonds may be left out.", "The remaining notes are on the crystal's structure and ground state.", "The gap in r²SCAN is typically 20 to 30% too narrow, by our tests."], "caution": "Some of these results are doubtful; see the notes after them.", "structure": {"cell": {"a": 3.875, "c": 9.542}, "sites": [["Sr", "1a", 0, 0, 0], ["Mg", "2d", "1/3", "2/3", 0.3461], ["S", "1b", 0, 0, 0.5], ["S", "2d", "1/3", "2/3", 0.8029]], "relaxed_in": "r²SCAN", "starting_structure": "a calculated one from the Open Quantum Materials Database"}, "values": {"host_band_gap_eV": 3.54, "stable_charges": [1, 0], "transition_levels": [{"charges": "+1/0", "above_valence_band_eV": 3.5, "below_conduction_band_eV": 0.03, "kind": "shallow donor"}]}, "ground_state": {"method": "r²SCAN", "program": "our DFT code", "energy_above_hull_meV_per_atom": 76, "magnetic_order": "none"}, "notes_on_the_results": {"notes": ["Charges from +1 to −1 were calculated, in a supercell of 54 atoms whose images lie 11.6 Å apart. There, at one mean-value k-point, away from Γ, VASP relaxed ten defect structures with PBEsol, and then, with r²SCAN, the best at each charge that the defect held. A relaxation stops, often at its first step in the second functional, once it is predicted to gain under 4 meV more in the first or 8 meV in the second, and that gain is counted. One that runs out of steps may have up to 50 meV left. The size correction (after Kumagai and Oba) uses a static permittivity of 13.7 to 15.2 by axis. Of two sites it is on the one that is lowest at a charge of +1, by 0.10 eV in PBEsol. Its other charges were started only there, and on another site its levels may differ.", "VASP then ran HSE06 on two of the defect's structures and on the perfect cell, with the atoms held. Those are the states that were stable in r²SCAN or might become so, and the hybrid hasn't tested any other charge. The valence-band top is the perfect cell's highest level, moved by r²SCAN's step from its k-point to the true top, and the gap of 3.5 eV is HSE06's by our DFT code.", "As the Fermi level rises through the gap, the defect's charge goes from +1 to 0. (+1/0) is shallow: no deeper state of its electron was found, and a hydrogen-like model with a calculated band mass of 0.49 free-electron masses binds it by roughly 0.031 eV. No negative state was found to be stable in the gap.", "Counting from the valence-band top, the study from r²SCAN's energies, in the same gap, has (+1/0) shallow, about 0.031 eV from the conduction-band bottom by a hydrogen-like model.", "At a charge of +1, it has 6 Mg at 2.81 to 2.85 Å, where S had 6 Mg at 2.68 Å.", "In HSE06 some of the charge is in a band at a charge of 0, so that state is left out.", "At a charge of −1 the extra electrons spread widely from each of the search's usual starting structures that settled in PBEsol, whose conduction band lies too low. So three distorted starting structures were relaxed again at a k-point where that band lies 0.14 eV higher. None gave a settled structure with those electrons localised in the gap. A DX centre isn't ruled out.", "These further numbers aren't settled. A state at a charge of 0 isn't counted, since some of the charge is in a band. If it is counted, then by HSE06's own states, at +1 and 0, (+1/0) lies 0.03 eV below the conduction-band bottom. The energy of so spread an electron depends on the cell. At its one k-point, the perfect crystal's lowest empty level lies 0.26 eV above the conduction-band bottom, and the electron gains up to 0.12 eV by exchange with itself.", "A shallow level's depth isn't the hybrid's own, since the model takes its mass and permittivity from the study in r²SCAN. HSE06 often makes so wide a gap too narrow, by a few tenths of an eV or, in the widest, by over 2 eV, so levels may lie further from one edge or both than is given, and one just inside the true gap may be missed."], "on_the_method": {"known_error": "Twenty donors' levels were 0.13 eV from measured ones on average, but the eight deeper than 0.1 eV were 0.3 off and the worst 1.2."}}, "run_times": {"this_property": ["Our DFT code, r²SCAN single point (6 atoms, 72 k-points): 7 s on 4 vCPUs (Intel Xeon).", "Our DFT code, HSE06 single point with band energies (6 atoms, 50 k-points, bands at 2 k-points): 9 s on 16 vCPUs (AMD EPYC).", "Our DFT code, r²SCAN single point with band energies (6 atoms, 144 k-points, bands at 4 k-points): 8 s on 4 vCPUs (Intel Xeon).", "Our DFT code, r²SCAN DFPT Γ-point phonons, permittivity and Born charges with their ground state (6 atoms, 72 k-points, further k-points of its own for the field's response): 21 s on 4 vCPUs (Intel Xeon).", "pydefect, finite-size charge corrections, 10 runs: 2 to 3 s each on 4 vCPUs (AMD EPYC), summing to 29 s.", "Its runs, timed or not, include those on the perfect crystal, and the semilocal search for the defect's structures."]}}